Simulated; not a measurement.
{"series": "the passivants of one O vacancy (at O98, a vacancy of O) in a stack of amorphous Al₂O₃ on amorphous SiO₂, by the passivant", "what_changes": "the passivant", "about": "These values are gathered from the members' own records, and the series may have further members that aren't given here. A pair of members is compared in the methods that have both. The methods disagree on it if two put it in opposite orders, each by more than any stated margin, and it's otherwise too close to tell if one is within that margin. Signs are counted likewise. A percentage is null where the mean size is within the margin. Agreement between methods doesn't show that they're right.", "quantities": [{"quantity": "the binding energy against the free atoms or radicals, in eV, with the Fermi level at mid-gap in amorphous Al₂O₃", "methods_and_checks": ["Plane-wave PAW DFT, with waves that fade out about a cutoff of 510 eV and end at 561, the one k-point (¼, ¼, ¼) and 0.01 eV of Gaussian smearing. The meta-GGA r²SCAN and the screened hybrid HSE06 each relaxed all the atoms, at a fixed lattice. The learned potential PET-MAD proposed the forms. Each defect is in its lowest held charge, and a group such as OH is whole unless a note says otherwise. A layer's band edges are calculated apart, in the same functional on a k-mesh, and lined up by the potential at its inner atoms. They are the bulk material's, and lack a thin layer's confinement, though a monolayer's are those of the lone sheet. A crystal's have r²SCAN's shift from spin–orbit coupling, which nothing else has, and a glass's lie in the tails of its bands. Against 10 measured activation energies of H₂'s reaction with dangling bonds and of the H's loss, with zero-point terms, HSE06 was 0.35 eV off on average (16% of their size). That missed our marks, but beat predicting no change between like cases. The others' mean misses were: HISS 0.36 eV (17%), r²SCAN 0.39 eV (18%). At the Si and Ge of a channel, its barriers counted from H₂ in the gas were on average 0.33 eV too low (21%), and its energies to free an H atom 0.48 eV too high (18%). Some of the measured barriers count from H₂ dissolved in the oxide, which could move that first error by 0.1 eV (6%) either way. Those are all in Si, SiGe, SiC or SiO₂, and no other material's, passivant's or step's energy was checked. r²SCAN's anharmonic X–H stretches were on average 2.6% from 12 measured ones, some of them on free surfaces. That failed our check, as it did no better between like cases than predicting no change. Against 10 measured levels of dangling bonds at Si and SiC under SiO₂, HSE06 was 0.58 eV off on average (28% of the gap). That failed our check, as it did no better between like cases than predicting no change. On Si its +1/0 levels were on average 0.31 eV too low (28%), and its 0/−1 levels 0.13 eV too high (12%). On SiC those of a C adatom over a second-layer C, which may not be the measured centre, were 2.01 eV too high (62%). Against 46 measured levels of main-group defects in bulk crystals, placed in the middle of such stacks' channels, HSE06 gave a value for 43, and was 0.13 eV off on average (7% of the gap). That missed our marks, but beat predicting no change between like cases. Against 24 measured levels of transition metals placed likewise, HSE06 was 0.18 eV off on average (13% of the gap). That passed our check. Against 9 measured levels in insulators, which are less surely assigned, HSE06 gave a value for 7, and was 0.54 eV off on average (8% of the insulator's calculated gap), mostly too low. That missed our marks, but beat predicting no change between like cases. Against 36 measured valence offsets at insulators, HSE06 was 0.73 eV off on average (36% of their size), mostly too low. That missed our marks, but beat predicting no change between like cases. HSE06's isotropic hyperfine couplings were a median of 22% from 9 measured ones. That missed our marks, but beat predicting no change between like cases."], "members": [{"member": "2 H", "note": "At mid-gap HSE06 has the charge +2 when bare, and +2 with the passivant. In HSE06's charge +4 the passivant has left the vacancy's neighbours, and bonds only to O94 and O218. That charge's energies and levels are those of the open vacancy with the passivant beside it. Bare: In HSE06 the far atoms' potential fits the model of charge +2 poorly, so its correction is less sure. With the passivant: In HSE06 the far atoms' potential fits the model of charge +4 poorly, so its correction is less sure."}, {"member": "F", "note": "At mid-gap HSE06 has the charge +2 when bare, and +1 with the passivant. Bare: In HSE06 the far atoms' potential fits the model of charge +2 poorly, so its correction is less sure. With the passivant: In HSE06 these atoms have left their sites in the clean stack, by up to 2.2 Å: in charge −1, Al23. The energies and levels of such a charge include that rearrangement.", "HSE06": 5.43, "HISS": 5.42, "r²SCAN": 6.18}, {"member": "H", "note": "At mid-gap HSE06 has the charge +2 when bare, and +1 with the passivant. In HSE06's charge +3 the passivant has left the vacancy's neighbours, and bonds only to O218. That charge's energies and levels are those of the open vacancy with the passivant beside it. In HSE06's charge +2 the passivant has left the vacancy's neighbours, and bonds only to O218. That charge's energies and levels are those of the open vacancy with the passivant beside it. In HSE06's charge −1 the passivated vacancy has moved or spread, by the test that the bare one has. Such a charge's energies and levels include that rearrangement. Bare: In HSE06 the far atoms' potential fits the model of charge +2 poorly, so its correction is less sure. With the passivant: In HSE06 these atoms have left their sites in the clean stack, by up to 2.2 Å: in charge −1, H236 and O94. The energies and levels of such a charge include that rearrangement. With the passivant: In HSE06 the far atoms' potential fits the model of charge +3 poorly, so its correction is less sure.", "HSE06": 2.11, "HISS": 1.96, "r²SCAN": 2.67}]}, {"quantity": "the energy that passivation takes up, in eV, with atoms exchanged with their elements and the Fermi level at mid-gap in amorphous Al₂O₃", "methods_and_checks": ["Plane-wave PAW DFT, with waves that fade out about a cutoff of 510 eV and end at 561, the one k-point (¼, ¼, ¼) and 0.01 eV of Gaussian smearing. The meta-GGA r²SCAN and the screened hybrid HSE06 each relaxed all the atoms, at a fixed lattice. The learned potential PET-MAD proposed the forms. Each defect is in its lowest held charge, and a group such as OH is whole unless a note says otherwise. A layer's band edges are calculated apart, in the same functional on a k-mesh, and lined up by the potential at its inner atoms. They are the bulk material's, and lack a thin layer's confinement, though a monolayer's are those of the lone sheet. A crystal's have r²SCAN's shift from spin–orbit coupling, which nothing else has, and a glass's lie in the tails of its bands. Against 10 measured activation energies of H₂'s reaction with dangling bonds and of the H's loss, with zero-point terms, HSE06 was 0.35 eV off on average (16% of their size). That missed our marks, but beat predicting no change between like cases. The others' mean misses were: HISS 0.36 eV (17%), r²SCAN 0.39 eV (18%). At the Si and Ge of a channel, its barriers counted from H₂ in the gas were on average 0.33 eV too low (21%), and its energies to free an H atom 0.48 eV too high (18%). Some of the measured barriers count from H₂ dissolved in the oxide, which could move that first error by 0.1 eV (6%) either way. Those are all in Si, SiGe, SiC or SiO₂, and no other material's, passivant's or step's energy was checked. r²SCAN's anharmonic X–H stretches were on average 2.6% from 12 measured ones, some of them on free surfaces. That failed our check, as it did no better between like cases than predicting no change. Against 10 measured levels of dangling bonds at Si and SiC under SiO₂, HSE06 was 0.58 eV off on average (28% of the gap). That failed our check, as it did no better between like cases than predicting no change. On Si its +1/0 levels were on average 0.31 eV too low (28%), and its 0/−1 levels 0.13 eV too high (12%). On SiC those of a C adatom over a second-layer C, which may not be the measured centre, were 2.01 eV too high (62%). Against 46 measured levels of main-group defects in bulk crystals, placed in the middle of such stacks' channels, HSE06 gave a value for 43, and was 0.13 eV off on average (7% of the gap). That missed our marks, but beat predicting no change between like cases. Against 24 measured levels of transition metals placed likewise, HSE06 was 0.18 eV off on average (13% of the gap). That passed our check. Against 9 measured levels in insulators, which are less surely assigned, HSE06 gave a value for 7, and was 0.54 eV off on average (8% of the insulator's calculated gap), mostly too low. That missed our marks, but beat predicting no change between like cases. Against 36 measured valence offsets at insulators, HSE06 was 0.73 eV off on average (36% of their size), mostly too low. That missed our marks, but beat predicting no change between like cases. HSE06's isotropic hyperfine couplings were a median of 22% from 9 measured ones. That missed our marks, but beat predicting no change between like cases."], "members": [{"member": "2 H", "note": "At mid-gap HSE06 has the charge +2 when bare, and +2 with the passivant. In HSE06's charge +4 the passivant has left the vacancy's neighbours, and bonds only to O94 and O218. That charge's energies and levels are those of the open vacancy with the passivant beside it. Bare: In HSE06 the far atoms' potential fits the model of charge +2 poorly, so its correction is less sure. With the passivant: In HSE06 the far atoms' potential fits the model of charge +4 poorly, so its correction is less sure."}, {"member": "F", "note": "At mid-gap HSE06 has the charge +2 when bare, and +1 with the passivant. Bare: In HSE06 the far atoms' potential fits the model of charge +2 poorly, so its correction is less sure. With the passivant: In HSE06 these atoms have left their sites in the clean stack, by up to 2.2 Å: in charge −1, Al23. The energies and levels of such a charge include that rearrangement.", "HSE06": -4.65, "HISS": -4.77, "r²SCAN": -5.33}, {"member": "H", "note": "At mid-gap HSE06 has the charge +2 when bare, and +1 with the passivant. In HSE06's charge +3 the passivant has left the vacancy's neighbours, and bonds only to O218. That charge's energies and levels are those of the open vacancy with the passivant beside it. In HSE06's charge +2 the passivant has left the vacancy's neighbours, and bonds only to O218. That charge's energies and levels are those of the open vacancy with the passivant beside it. In HSE06's charge −1 the passivated vacancy has moved or spread, by the test that the bare one has. Such a charge's energies and levels include that rearrangement. Bare: In HSE06 the far atoms' potential fits the model of charge +2 poorly, so its correction is less sure. With the passivant: In HSE06 these atoms have left their sites in the clean stack, by up to 2.2 Å: in charge −1, H236 and O94. The energies and levels of such a charge include that rearrangement. With the passivant: In HSE06 the far atoms' potential fits the model of charge +3 poorly, so its correction is less sure.", "HSE06": 0.16, "r²SCAN": -0.33}]}, {"quantity": "the level +2/+1 with the passivant, in eV over the valence edge of amorphous Al₂O₃", "methods_and_checks": ["Plane-wave PAW DFT, with waves that fade out about a cutoff of 510 eV and end at 561, the one k-point (¼, ¼, ¼) and 0.01 eV of Gaussian smearing. The meta-GGA r²SCAN and the screened hybrid HSE06 each relaxed all the atoms, at a fixed lattice. The learned potential PET-MAD proposed the forms. Each defect is in its lowest held charge, and a group such as OH is whole unless a note says otherwise. A layer's band edges are calculated apart, in the same functional on a k-mesh, and lined up by the potential at its inner atoms. They are the bulk material's, and lack a thin layer's confinement, though a monolayer's are those of the lone sheet. A crystal's have r²SCAN's shift from spin–orbit coupling, which nothing else has, and a glass's lie in the tails of its bands. Against 10 measured activation energies of H₂'s reaction with dangling bonds and of the H's loss, with zero-point terms, HSE06 was 0.35 eV off on average (16% of their size). That missed our marks, but beat predicting no change between like cases. The others' mean misses were: HISS 0.36 eV (17%), r²SCAN 0.39 eV (18%). At the Si and Ge of a channel, its barriers counted from H₂ in the gas were on average 0.33 eV too low (21%), and its energies to free an H atom 0.48 eV too high (18%). Some of the measured barriers count from H₂ dissolved in the oxide, which could move that first error by 0.1 eV (6%) either way. Those are all in Si, SiGe, SiC or SiO₂, and no other material's, passivant's or step's energy was checked. r²SCAN's anharmonic X–H stretches were on average 2.6% from 12 measured ones, some of them on free surfaces. That failed our check, as it did no better between like cases than predicting no change. Against 10 measured levels of dangling bonds at Si and SiC under SiO₂, HSE06 was 0.58 eV off on average (28% of the gap). That failed our check, as it did no better between like cases than predicting no change. On Si its +1/0 levels were on average 0.31 eV too low (28%), and its 0/−1 levels 0.13 eV too high (12%). On SiC those of a C adatom over a second-layer C, which may not be the measured centre, were 2.01 eV too high (62%). Against 46 measured levels of main-group defects in bulk crystals, placed in the middle of such stacks' channels, HSE06 gave a value for 43, and was 0.13 eV off on average (7% of the gap). That missed our marks, but beat predicting no change between like cases. Against 24 measured levels of transition metals placed likewise, HSE06 was 0.18 eV off on average (13% of the gap). That passed our check. Against 9 measured levels in insulators, which are less surely assigned, HSE06 gave a value for 7, and was 0.54 eV off on average (8% of the insulator's calculated gap), mostly too low. That missed our marks, but beat predicting no change between like cases. Against 36 measured valence offsets at insulators, HSE06 was 0.73 eV off on average (36% of their size), mostly too low. That missed our marks, but beat predicting no change between like cases. HSE06's isotropic hyperfine couplings were a median of 22% from 9 measured ones. That missed our marks, but beat predicting no change between like cases."], "members": [{"member": "2 H", "note": "In HSE06 these two charges are never the lowest together. In HSE06's charge +4 the passivant has left the vacancy's neighbours, and bonds only to O94 and O218. That charge's energies and levels are those of the open vacancy with the passivant beside it. Bare: In HSE06 the far atoms' potential fits the model of charge +2 poorly, so its correction is less sure. With the passivant: In HSE06 the far atoms' potential fits the model of charge +4 poorly, so its correction is less sure."}, {"member": "H", "note": "In HSE06 these two charges are never the lowest together. In HSE06's charge +3 the passivant has left the vacancy's neighbours, and bonds only to O218. That charge's energies and levels are those of the open vacancy with the passivant beside it. In HSE06's charge +2 the passivant has left the vacancy's neighbours, and bonds only to O218. That charge's energies and levels are those of the open vacancy with the passivant beside it. In HSE06's charge −1 the passivated vacancy has moved or spread, by the test that the bare one has. Such a charge's energies and levels include that rearrangement. Bare: In HSE06 the far atoms' potential fits the model of charge +2 poorly, so its correction is less sure. With the passivant: In HSE06 these atoms have left their sites in the clean stack, by up to 2.2 Å: in charge −1, H236 and O94. The energies and levels of such a charge include that rearrangement. With the passivant: In HSE06 the far atoms' potential fits the model of charge +3 poorly, so its correction is less sure.", "HSE06": 0.97, "HISS": 1.52, "TASK": -0.58, "r²SCAN": 0.01}]}, {"quantity": "the level +1/0 with the passivant, in eV over the valence edge of amorphous Al₂O₃", "methods_and_checks": ["Plane-wave PAW DFT, with waves that fade out about a cutoff of 510 eV and end at 561, the one k-point (¼, ¼, ¼) and 0.01 eV of Gaussian smearing. The meta-GGA r²SCAN and the screened hybrid HSE06 each relaxed all the atoms, at a fixed lattice. The learned potential PET-MAD proposed the forms. Each defect is in its lowest held charge, and a group such as OH is whole unless a note says otherwise. A layer's band edges are calculated apart, in the same functional on a k-mesh, and lined up by the potential at its inner atoms. They are the bulk material's, and lack a thin layer's confinement, though a monolayer's are those of the lone sheet. A crystal's have r²SCAN's shift from spin–orbit coupling, which nothing else has, and a glass's lie in the tails of its bands. Against 10 measured activation energies of H₂'s reaction with dangling bonds and of the H's loss, with zero-point terms, HSE06 was 0.35 eV off on average (16% of their size). That missed our marks, but beat predicting no change between like cases. The others' mean misses were: HISS 0.36 eV (17%), r²SCAN 0.39 eV (18%). At the Si and Ge of a channel, its barriers counted from H₂ in the gas were on average 0.33 eV too low (21%), and its energies to free an H atom 0.48 eV too high (18%). Some of the measured barriers count from H₂ dissolved in the oxide, which could move that first error by 0.1 eV (6%) either way. Those are all in Si, SiGe, SiC or SiO₂, and no other material's, passivant's or step's energy was checked. r²SCAN's anharmonic X–H stretches were on average 2.6% from 12 measured ones, some of them on free surfaces. That failed our check, as it did no better between like cases than predicting no change. Against 10 measured levels of dangling bonds at Si and SiC under SiO₂, HSE06 was 0.58 eV off on average (28% of the gap). That failed our check, as it did no better between like cases than predicting no change. On Si its +1/0 levels were on average 0.31 eV too low (28%), and its 0/−1 levels 0.13 eV too high (12%). On SiC those of a C adatom over a second-layer C, which may not be the measured centre, were 2.01 eV too high (62%). Against 46 measured levels of main-group defects in bulk crystals, placed in the middle of such stacks' channels, HSE06 gave a value for 43, and was 0.13 eV off on average (7% of the gap). That missed our marks, but beat predicting no change between like cases. Against 24 measured levels of transition metals placed likewise, HSE06 was 0.18 eV off on average (13% of the gap). That passed our check. Against 9 measured levels in insulators, which are less surely assigned, HSE06 gave a value for 7, and was 0.54 eV off on average (8% of the insulator's calculated gap), mostly too low. That missed our marks, but beat predicting no change between like cases. Against 36 measured valence offsets at insulators, HSE06 was 0.73 eV off on average (36% of their size), mostly too low. That missed our marks, but beat predicting no change between like cases. HSE06's isotropic hyperfine couplings were a median of 22% from 9 measured ones. That missed our marks, but beat predicting no change between like cases."], "members": [{"member": "2 H", "note": "In HSE06 these two charges are never the lowest together. In HSE06's charge +4 the passivant has left the vacancy's neighbours, and bonds only to O94 and O218. That charge's energies and levels are those of the open vacancy with the passivant beside it. Bare: In HSE06 the far atoms' potential fits the model of charge +2 poorly, so its correction is less sure. With the passivant: In HSE06 the far atoms' potential fits the model of charge +4 poorly, so its correction is less sure.", "HSE06": 1.73, "HISS": 2.29, "TASK": 0.69, "r²SCAN": 0.87}, {"member": "F", "note": "In HSE06 these two charges are never the lowest together. Bare: In HSE06 the far atoms' potential fits the model of charge +2 poorly, so its correction is less sure. With the passivant: In HSE06 these atoms have left their sites in the clean stack, by up to 2.2 Å: in charge −1, Al23. The energies and levels of such a charge include that rearrangement.", "HSE06": 5.03, "HISS": 5.8, "TASK": 4.71, "r²SCAN": 4.14}, {"member": "H", "note": "In HSE06 these two charges are never the lowest together. In HSE06's charge +3 the passivant has left the vacancy's neighbours, and bonds only to O218. That charge's energies and levels are those of the open vacancy with the passivant beside it. In HSE06's charge +2 the passivant has left the vacancy's neighbours, and bonds only to O218. That charge's energies and levels are those of the open vacancy with the passivant beside it. In HSE06's charge −1 the passivated vacancy has moved or spread, by the test that the bare one has. Such a charge's energies and levels include that rearrangement. Bare: In HSE06 the far atoms' potential fits the model of charge +2 poorly, so its correction is less sure. With the passivant: In HSE06 these atoms have left their sites in the clean stack, by up to 2.2 Å: in charge −1, H236 and O94. The energies and levels of such a charge include that rearrangement. With the passivant: In HSE06 the far atoms' potential fits the model of charge +3 poorly, so its correction is less sure.", "HSE06": 4.96, "HISS": 5.71, "TASK": 4.72, "r²SCAN": 4.06}], "agreement": {"margin": 0.05, "HISS against HSE06": {"on_each_member's_sign": {"agree": 3, "disagree": 0}, "on_each_pair's_order": {"agree": 3, "disagree": 0}, "mean_difference": 0.693, "mean_absolute_difference_as_percent_of_the_mean_size": 17.7, "mean_absolute_difference_in_changes_between_members_as_percent_of_their_mean_size": 6.4}, "TASK against HSE06": {"on_each_member's_sign": {"agree": 3, "disagree": 0}, "on_each_pair's_order": {"agree": 2, "disagree": 0, "too_close_to_tell": 1}, "mean_difference": -0.533, "mean_absolute_difference_as_percent_of_the_mean_size": 13.7, "mean_absolute_difference_in_changes_between_members_as_percent_of_their_mean_size": 24.2}, "r²SCAN against HSE06": {"on_each_member's_sign": {"agree": 3, "disagree": 0}, "on_each_pair's_order": {"agree": 3, "disagree": 0}, "mean_difference": -0.883, "mean_absolute_difference_as_percent_of_the_mean_size": 22.6, "mean_absolute_difference_in_changes_between_members_as_percent_of_their_mean_size": 1.2}}}, {"quantity": "the level +1/−1 with the passivant, in eV over the valence edge of amorphous Al₂O₃", "methods_and_checks": ["Plane-wave PAW DFT, with waves that fade out about a cutoff of 510 eV and end at 561, the one k-point (¼, ¼, ¼) and 0.01 eV of Gaussian smearing. The meta-GGA r²SCAN and the screened hybrid HSE06 each relaxed all the atoms, at a fixed lattice. The learned potential PET-MAD proposed the forms. Each defect is in its lowest held charge, and a group such as OH is whole unless a note says otherwise. A layer's band edges are calculated apart, in the same functional on a k-mesh, and lined up by the potential at its inner atoms. They are the bulk material's, and lack a thin layer's confinement, though a monolayer's are those of the lone sheet. A crystal's have r²SCAN's shift from spin–orbit coupling, which nothing else has, and a glass's lie in the tails of its bands. Against 10 measured activation energies of H₂'s reaction with dangling bonds and of the H's loss, with zero-point terms, HSE06 was 0.35 eV off on average (16% of their size). That missed our marks, but beat predicting no change between like cases. The others' mean misses were: HISS 0.36 eV (17%), r²SCAN 0.39 eV (18%). At the Si and Ge of a channel, its barriers counted from H₂ in the gas were on average 0.33 eV too low (21%), and its energies to free an H atom 0.48 eV too high (18%). Some of the measured barriers count from H₂ dissolved in the oxide, which could move that first error by 0.1 eV (6%) either way. Those are all in Si, SiGe, SiC or SiO₂, and no other material's, passivant's or step's energy was checked. r²SCAN's anharmonic X–H stretches were on average 2.6% from 12 measured ones, some of them on free surfaces. That failed our check, as it did no better between like cases than predicting no change. Against 10 measured levels of dangling bonds at Si and SiC under SiO₂, HSE06 was 0.58 eV off on average (28% of the gap). That failed our check, as it did no better between like cases than predicting no change. On Si its +1/0 levels were on average 0.31 eV too low (28%), and its 0/−1 levels 0.13 eV too high (12%). On SiC those of a C adatom over a second-layer C, which may not be the measured centre, were 2.01 eV too high (62%). Against 46 measured levels of main-group defects in bulk crystals, placed in the middle of such stacks' channels, HSE06 gave a value for 43, and was 0.13 eV off on average (7% of the gap). That missed our marks, but beat predicting no change between like cases. Against 24 measured levels of transition metals placed likewise, HSE06 was 0.18 eV off on average (13% of the gap). That passed our check. Against 9 measured levels in insulators, which are less surely assigned, HSE06 gave a value for 7, and was 0.54 eV off on average (8% of the insulator's calculated gap), mostly too low. That missed our marks, but beat predicting no change between like cases. Against 36 measured valence offsets at insulators, HSE06 was 0.73 eV off on average (36% of their size), mostly too low. That missed our marks, but beat predicting no change between like cases. HSE06's isotropic hyperfine couplings were a median of 22% from 9 measured ones. That missed our marks, but beat predicting no change between like cases."], "members": [{"member": "F", "note": "Bare: In HSE06 the far atoms' potential fits the model of charge +2 poorly, so its correction is less sure. With the passivant: In HSE06 these atoms have left their sites in the clean stack, by up to 2.2 Å: in charge −1, Al23. The energies and levels of such a charge include that rearrangement.", "HSE06": 4.61, "HISS": 5.42, "TASK": 4.2, "r²SCAN": 3.75}, {"member": "H", "note": "In HSE06's charge +3 the passivant has left the vacancy's neighbours, and bonds only to O218. That charge's energies and levels are those of the open vacancy with the passivant beside it. In HSE06's charge +2 the passivant has left the vacancy's neighbours, and bonds only to O218. That charge's energies and levels are those of the open vacancy with the passivant beside it. In HSE06's charge −1 the passivated vacancy has moved or spread, by the test that the bare one has. Such a charge's energies and levels include that rearrangement. Bare: In HSE06 the far atoms' potential fits the model of charge +2 poorly, so its correction is less sure. With the passivant: In HSE06 these atoms have left their sites in the clean stack, by up to 2.2 Å: in charge −1, H236 and O94. The energies and levels of such a charge include that rearrangement. With the passivant: In HSE06 the far atoms' potential fits the model of charge +3 poorly, so its correction is less sure.", "HSE06": 4.27, "HISS": 5.02, "TASK": 4.05, "r²SCAN": 3.44}], "agreement": {"margin": 0.05, "HISS against HSE06": {"on_each_member's_sign": {"agree": 2, "disagree": 0}, "on_each_pair's_order": {"agree": 1, "disagree": 0}, "mean_difference": 0.78, "mean_absolute_difference_as_percent_of_the_mean_size": 17.6, "mean_absolute_difference_in_changes_between_members_as_percent_of_their_mean_size": 17.6}, "TASK against HSE06": {"on_each_member's_sign": {"agree": 2, "disagree": 0}, "on_each_pair's_order": {"agree": 1, "disagree": 0}, "mean_difference": -0.315, "mean_absolute_difference_as_percent_of_the_mean_size": 7.1, "mean_absolute_difference_in_changes_between_members_as_percent_of_their_mean_size": 55.9}, "r²SCAN against HSE06": {"on_each_member's_sign": {"agree": 2, "disagree": 0}, "on_each_pair's_order": {"agree": 1, "disagree": 0}, "mean_difference": -0.845, "mean_absolute_difference_as_percent_of_the_mean_size": 19.0, "mean_absolute_difference_in_changes_between_members_as_percent_of_their_mean_size": 8.8}}}, {"quantity": "the level 0/−1 with the passivant, in eV over the valence edge of amorphous Al₂O₃", "methods_and_checks": ["Plane-wave PAW DFT, with waves that fade out about a cutoff of 510 eV and end at 561, the one k-point (¼, ¼, ¼) and 0.01 eV of Gaussian smearing. The meta-GGA r²SCAN and the screened hybrid HSE06 each relaxed all the atoms, at a fixed lattice. The learned potential PET-MAD proposed the forms. Each defect is in its lowest held charge, and a group such as OH is whole unless a note says otherwise. A layer's band edges are calculated apart, in the same functional on a k-mesh, and lined up by the potential at its inner atoms. They are the bulk material's, and lack a thin layer's confinement, though a monolayer's are those of the lone sheet. A crystal's have r²SCAN's shift from spin–orbit coupling, which nothing else has, and a glass's lie in the tails of its bands. Against 10 measured activation energies of H₂'s reaction with dangling bonds and of the H's loss, with zero-point terms, HSE06 was 0.35 eV off on average (16% of their size). That missed our marks, but beat predicting no change between like cases. The others' mean misses were: HISS 0.36 eV (17%), r²SCAN 0.39 eV (18%). At the Si and Ge of a channel, its barriers counted from H₂ in the gas were on average 0.33 eV too low (21%), and its energies to free an H atom 0.48 eV too high (18%). Some of the measured barriers count from H₂ dissolved in the oxide, which could move that first error by 0.1 eV (6%) either way. Those are all in Si, SiGe, SiC or SiO₂, and no other material's, passivant's or step's energy was checked. r²SCAN's anharmonic X–H stretches were on average 2.6% from 12 measured ones, some of them on free surfaces. That failed our check, as it did no better between like cases than predicting no change. Against 10 measured levels of dangling bonds at Si and SiC under SiO₂, HSE06 was 0.58 eV off on average (28% of the gap). That failed our check, as it did no better between like cases than predicting no change. On Si its +1/0 levels were on average 0.31 eV too low (28%), and its 0/−1 levels 0.13 eV too high (12%). On SiC those of a C adatom over a second-layer C, which may not be the measured centre, were 2.01 eV too high (62%). Against 46 measured levels of main-group defects in bulk crystals, placed in the middle of such stacks' channels, HSE06 gave a value for 43, and was 0.13 eV off on average (7% of the gap). That missed our marks, but beat predicting no change between like cases. Against 24 measured levels of transition metals placed likewise, HSE06 was 0.18 eV off on average (13% of the gap). That passed our check. Against 9 measured levels in insulators, which are less surely assigned, HSE06 gave a value for 7, and was 0.54 eV off on average (8% of the insulator's calculated gap), mostly too low. That missed our marks, but beat predicting no change between like cases. Against 36 measured valence offsets at insulators, HSE06 was 0.73 eV off on average (36% of their size), mostly too low. That missed our marks, but beat predicting no change between like cases. HSE06's isotropic hyperfine couplings were a median of 22% from 9 measured ones. That missed our marks, but beat predicting no change between like cases."], "members": [{"member": "F", "note": "In HSE06 these two charges are never the lowest together. Bare: In HSE06 the far atoms' potential fits the model of charge +2 poorly, so its correction is less sure. With the passivant: In HSE06 these atoms have left their sites in the clean stack, by up to 2.2 Å: in charge −1, Al23. The energies and levels of such a charge include that rearrangement.", "HSE06": 4.18, "HISS": 5.05, "TASK": 3.68, "r²SCAN": 3.37}, {"member": "H", "note": "In HSE06 these two charges are never the lowest together. In HSE06's charge +3 the passivant has left the vacancy's neighbours, and bonds only to O218. That charge's energies and levels are those of the open vacancy with the passivant beside it. In HSE06's charge +2 the passivant has left the vacancy's neighbours, and bonds only to O218. That charge's energies and levels are those of the open vacancy with the passivant beside it. In HSE06's charge −1 the passivated vacancy has moved or spread, by the test that the bare one has. Such a charge's energies and levels include that rearrangement. Bare: In HSE06 the far atoms' potential fits the model of charge +2 poorly, so its correction is less sure. With the passivant: In HSE06 these atoms have left their sites in the clean stack, by up to 2.2 Å: in charge −1, H236 and O94. The energies and levels of such a charge include that rearrangement. With the passivant: In HSE06 the far atoms' potential fits the model of charge +3 poorly, so its correction is less sure.", "HSE06": 3.58, "HISS": 4.33, "TASK": 3.38, "r²SCAN": 2.83}], "agreement": {"margin": 0.05, "HISS against HSE06": {"on_each_member's_sign": {"agree": 2, "disagree": 0}, "on_each_pair's_order": {"agree": 1, "disagree": 0}, "mean_difference": 0.81, "mean_absolute_difference_as_percent_of_the_mean_size": 20.9, "mean_absolute_difference_in_changes_between_members_as_percent_of_their_mean_size": 20.0}, "TASK against HSE06": {"on_each_member's_sign": {"agree": 2, "disagree": 0}, "on_each_pair's_order": {"agree": 1, "disagree": 0}, "mean_difference": -0.35, "mean_absolute_difference_as_percent_of_the_mean_size": 9.0, "mean_absolute_difference_in_changes_between_members_as_percent_of_their_mean_size": 50.0}, "r²SCAN against HSE06": {"on_each_member's_sign": {"agree": 2, "disagree": 0}, "on_each_pair's_order": {"agree": 1, "disagree": 0}, "mean_difference": -0.78, "mean_absolute_difference_as_percent_of_the_mean_size": 20.1, "mean_absolute_difference_in_changes_between_members_as_percent_of_their_mean_size": 10.0}}}]}